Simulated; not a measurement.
{"series": "Loss of PH3 from Zr(PH3)Z4 as a neutral molecule, in the gas", "what_changes": "the ligand Z, which stays", "about": "These values are gathered from the members' own records, and the series may have further members that aren't given here. A pair of members is compared in the methods that have both. The methods disagree on it if two put it in opposite orders, each by more than any stated margin, and it's otherwise too close to tell if one is within that margin. Signs are counted likewise. A percentage is null where the mean size is within the margin. Agreement between methods doesn't show that they're right.", "quantities": [{"quantity": "the reaction's enthalpy at 298 K, in kJ/mol", "methods_and_checks": ["Single points, in Gaussian bases, on PBE0-D3(BJ) structures, with shared vibrational and spin–orbit terms. CCSD(T) is in a triple-zeta basis, with MP2's correction to quadruple zeta. A member may never have been made. The check that follows covers only the members that are marked as within it. On 25 measured binding enthalpies of neutral ligands (mostly CO on transition metals, and amines and ethers on group 13), ωB97M-V is off by a mean of 13 kJ/mol (12%), and misses the marks that were set beforehand."], "members": [{"member": "ZrF4(PH3) (Z = F)", "ωB97M-V": 35.7, "PBE0-D3(BJ)": 37.4, "r²SCAN-D4": 36.9, "ωB97M(2)": 38.2, "CCSD(T)": 37.9}, {"member": "ZrCl4(PH3) (Z = Cl)", "ωB97M-V": 38.8, "PBE0-D3(BJ)": 44.9, "r²SCAN-D4": 38.9, "ωB97M(2)": 40.9, "CCSD(T)": 39.4}, {"member": "Zr(NMe2)4(PH3) (Z = NMe2, dimethylamido)", "ωB97M-V": 16.7, "PBE0-D3(BJ)": 21.4, "r²SCAN-D4": 16.1, "ωB97M(2)": 17.3, "CCSD(T)": 17.4}, {"member": "Zr(OMe)4(PH3) (Z = OMe, methoxo)", "ωB97M-V": 11.7, "PBE0-D3(BJ)": 13.6, "r²SCAN-D4": 13.2, "ωB97M(2)": 11.2, "CCSD(T)": 11.0}], "agreement": {"margin": 4.0, "all methods": {"on_each_member's_sign": {"agree": 4, "disagree": 0}, "on_each_pair's_order": {"agree": 4, "disagree": 0, "too_close_to_tell": 2}}, "PBE0-D3(BJ) against ωB97M-V": {"on_each_member's_sign": {"agree": 4, "disagree": 0}, "on_each_pair's_order": {"agree": 5, "disagree": 0, "too_close_to_tell": 1}, "mean_difference": 3.6, "mean_absolute_difference_as_percent_of_the_mean_size": 14.0, "mean_absolute_difference_in_changes_between_members_as_percent_of_their_mean_size": 16.0}, "r²SCAN-D4 against ωB97M-V": {"on_each_member's_sign": {"agree": 4, "disagree": 0}, "on_each_pair's_order": {"agree": 4, "disagree": 0, "too_close_to_tell": 2}, "mean_difference": 0.55, "mean_absolute_difference_as_percent_of_the_mean_size": 3.3, "mean_absolute_difference_in_changes_between_members_as_percent_of_their_mean_size": 7.4}, "ωB97M(2) against ωB97M-V": {"on_each_member's_sign": {"agree": 4, "disagree": 0}, "on_each_pair's_order": {"agree": 5, "disagree": 0, "too_close_to_tell": 1}, "mean_difference": 1.18, "mean_absolute_difference_as_percent_of_the_mean_size": 5.5, "mean_absolute_difference_in_changes_between_members_as_percent_of_their_mean_size": 10.5}, "CCSD(T) against ωB97M-V": {"on_each_member's_sign": {"agree": 4, "disagree": 0}, "on_each_pair's_order": {"agree": 5, "disagree": 0, "too_close_to_tell": 1}, "mean_difference": 0.7, "mean_absolute_difference_as_percent_of_the_mean_size": 4.1, "mean_absolute_difference_in_changes_between_members_as_percent_of_their_mean_size": 8.8}}}, {"quantity": "the length of the bond that breaks, in Å", "methods_and_checks": ["Relaxed in PBE0-D3(BJ), in the DFT code. On 33 measured gas-phase bond lengths, PBE0-D3(BJ) is off by a mean of 0.009 Å (0.5%), and passes the marks that were set beforehand."], "members": [{"member": "ZrF4(PH3) (Z = F)", "PBE0-D3(BJ)": 2.994}, {"member": "ZrCl4(PH3) (Z = Cl)", "PBE0-D3(BJ)": 2.874}, {"member": "Zr(NMe2)4(PH3) (Z = NMe2, dimethylamido)", "PBE0-D3(BJ)": 3.021}, {"member": "Zr(OMe)4(PH3) (Z = OMe, methoxo)", "PBE0-D3(BJ)": 3.184}]}]}